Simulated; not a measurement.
{"formula": "C15H10F3N5O2", "space_group": "P-1", "property": "effective masses", "method": {"name": "r²SCAN+rVV10 without spin–orbit coupling or phonons, as the bare bands' conductivity masses, averaged over each edge's carriers at 300 K", "program": "The DFT code and BoltzTraP2 26.3.1"}, "notes": ["A carrier's mass is the harmonic mean over directions.", "The distance to the next band is the least at one k-point, among the states within 0.1 eV of the edge.", "A density-of-states mass gives the effective density of states at 300 K, and can lie under the conductivity mass where a band isn't parabolic.", "Values are capped at 50 mₑ. A heavier mass is only rough, and the interpolation's noise can make it far too light.", "Coordinates of k are in the reciprocal axes of the conventional cell."], "caution": "The crystal's structure or ground state is in some doubt; see the notes after the results.", "structure": {"cell": {"a": 5.843, "b": 8.471, "c": 14.524, "alpha": 82.05, "beta": 79.39, "gamma": 83.01}, "sites": [["C", "2i", 0.0143, 0.1431, 0.155], ["C", "2i", 0.0376, 0.9768, 0.1675], ["C", "2i", 0.038, 0.7158, 0.5273], ["C", "2i", 0.0733, 0.9323, 0.6139], ["C", "2i", 0.1058, 0.0983, 0.8776], ["C", "2i", 0.1542, 0.774, 0.8941], ["C", "2i", 0.1638, 0.0677, 0.3486], ["C", "2i", 0.1971, 0.2847, 0.433], ["C", "2i", 0.1732, 0.8227, 0.5517], ["C", "2i", 0.2042, 0.8846, 0.2221], ["C", "2i", 0.2992, 0.1762, 0.3702], ["C", "2i", 0.3047, 0.8592, 0.9319], ["C", "2i", 0.3292, 0.7355, 0.2135], ["C", "2i", 0.3635, 0.4201, 0.6878], ["C", "2i", 0.4715, 0.7175, 0.2827], ["H", "2i", 0.0883, 0.2283, 0.8742], ["H", "2i", 0.1248, 0.2121, 0.1824], ["H", "2i", 0.1162, 0.6338, 0.4765], ["H", "2i", 0.1747, 0.0209, 0.63], ["H", "2i", 0.3027, 0.3676, 0.4518], ["H", "2i", 0.321, 0.6539, 0.1638], ["H", "2i", 0.3549, 0.8248, 0.5187], ["H", "2i", 0.4829, 0.1729, 0.3395], ["H", "2i", 0.4362, 0.1377, 0.9915], ["H", "2i", 0.5185, 0.6726, 0.9822], ["O", "2i", -0.0028, 0.463, 0.1083], ["O", "2i", 0.3423, 0.5269, 0.9335], ["N", "2i", 0.1659, 0.6027, 0.9072], ["N", "2i", 0.2763, 0.9431, 0.2943], ["N", "2i", 0.2663, 0.0215, 0.925], ["N", "2i", 0.4407, 0.8422, 0.3315], ["N", "2i", 0.4789, 0.7925, 0.9759], ["F", "2i", 0.1376, 0.3904, 0.7104], ["F", "2i", 0.3853, 0.5513, 0.7269], ["F", "2i", 0.4051, 0.4586, 0.5933]], "relaxed_in": "r²SCAN+rVV10", "starting_structure": "a measured one from the Crystallography Open Database"}, "values": {"electron_mass_mₑ": 4.9, "electron_masses_by_direction_mₑ": {"at 16° from the normal to the ac plane": 2.5, "at 15° from a": 4.7, "normal to the ab plane": "over 50"}, "electron_density_of_states_mass_mₑ": 4.3, "effective_density_of_conduction_states_at_300_K_per_cm3": 2.2e+20, "conduction_bottom_at": "zone-boundary point k = (0, 0.5, 0.5)", "distance_to_the_next_conduction_band_eV": 0.11, "hole_mass_mₑ": 6.3, "hole_masses_by_direction_mₑ": {"along a": 2.1, "at 3° from the normal to the ab plane": "over 50", "at 4° from the normal to the ac plane": "over 50"}, "hole_density_of_states_mass_mₑ": 6.9, "effective_density_of_valence_states_at_300_K_per_cm3": 4.5e+20, "valence_top_at": "zone-boundary point k = (0, 0.5, 0)", "distance_to_the_next_valence_band_eV": 0.15}, "ground_state": {"method": "r²SCAN+rVV10", "program": "dft", "energy_above_hull_meV_per_atom": 368, "magnetic_order": "none"}, "notes_on_the_results": {"notes": ["The conduction band comes within 0.02 eV of its bottom at the zone-boundary point k = (0, 0.5, 0) too.", "Electrons, whose edge lies at the zone-boundary point k = (0, 0.5, 0.5): 2.53 mₑ at 16° from the normal to the ac plane, 4.66 at 15° from a and 1000 normal to the ab plane, with a harmonic mean of 4.92. Their band comes within 0.02 eV of that edge at the zone-boundary point k = (0, 0.5, 0), where the gap counts as direct. Their density-of-states mass, with all bands and valleys, is 4.29 mₑ. At the edge's own wavevector, the next band lies 0.22 eV higher. Among the states within 0.1 eV of the edge, that vertical distance falls to about 0.11 eV.", "Holes, whose edge lies at the zone-boundary point k = (0, 0.5, 0): 2.15 mₑ along a, 130 at 3° from the normal to the ab plane and 310 at 4° from the normal to the ac plane, with a harmonic mean of 6.29. Their density-of-states mass, with all bands and valleys, is 6.86 mₑ. At the edge's own wavevector, the next band lies 0.18 eV lower. Among the states within 0.1 eV of the edge, that vertical distance falls to about 0.15 eV.", "The remaining notes are on the crystal's structure and ground state.", "Its volume ends 6% smaller than in the measured structure from which it began. The calculation leaves out thermal and zero-point expansion.", "In our tests on crystals of molecules, so narrow a gap in r²SCAN+rVV10 was typically 25 to 40% narrower than HSE06's, which may itself be too narrow."], "on_the_method": {"known_error": "We have no test on crystals of molecules or on bands as narrow as its electrons' and holes', whose masses depend strongly on the functional, and whose real carriers often hop as small polarons."}}, "run_times": {"this_property": ["r²SCAN+rVV10 single point with band energies, 4 runs (70 atoms, 18 k-points): from 20 s (bands at 43 k-points) to 3.8 min (bands at 320 k-points) on 16 vCPUs, summing to 6.5 min.", "BoltzTraP2, band interpolation and Boltzmann transport (70 atoms, 4 bands, 216 irreducible k-points): 2 s on 4 vCPUs (Intel Xeon).", "Together these used 1.7 vCPU-hours."]}}